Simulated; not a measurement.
{"material": "amorphous B₀.₆Tm₀.₄O₁.₅ on 4H-SiC", "family": "amorphous insulators on GaN and silicon carbide", "design": {"channel": "4H-SiC", "host": "B", "guest": "Tm", "share": 0.4, "nitrogen": 0}, "what": "one periodic stack of amorphous B₀.₆Tm₀.₄O₁.₅ and 4H-SiC(0001), with two interfaces", "formula": "Tm17B25C120H24O75Si120", "method": "Quenched from the melt with the learned potential PET-MAD, and partly relaxed in r²SCAN (our DFT code) with the channel's inner planes held. The barriers use this stack's line-up, HSE06 edges for the channel, and dielectric-dependent PBE0 edges for the vibrating glass. The channel is two mirrored halves, whose backs are capped with hydrogen and face each other across a gap.", "check_against_measurements": {"summary": "Barriers for holes were compared with 18 photoemission values from three groups, mostly of simple oxides on GaN. A change of insulator within one group's values was 0.63 eV off, against 1.03 eV for predicting no change, but among the metal oxides alone it was hardly better than predicting no change. Barriers for electrons failed the same check (1.6 eV off, no better than no change), and oxynitrides, the interface's own dipole and the other properties are unchecked.", "properties": {"barrier for holes": {"bar": "missed, with an error in a change of 0.63 eV, where 0.5 was allowed and predicting no change gives 1.03", "least_change_taken_as_resolved": "0.65 eV"}}, "failed": {"barrier for electrons": "an error in a change of 1.63 eV, against a bar of 0.50 and 1.60 for predicting no change"}}, "known_limit": "Against 12 measured cases on GaN and SiC, ten of this method's conduction edges were within about 0.8 eV, as often high as low. MgO's was about 3 eV too low, and that of an oxide of Al and Ti 1.5 eV too high. So a change in the barrier for electrons between insulators was no better than predicting none. Where our DFT code holds a lanthanide's 4f shell in the core, it uses pslibrary's PAW files with an added f projector. That projector was set by agreement with VASP, so a repeat in VASP isn't wholly independent.", "caveats": ["The learned potential treated Tm as Lu. DFT has Tm with its 4f shell in the core, so the edges leave out any 4f levels.", "By our own rule, a cell is partly crystallised if its cations' strongest Bragg peak is over half a perfect crystal's. Glassy ones have 0.15 to 0.4 of it, and some lie between.", "The hybrid's gaps of these glasses can miss those of real films by about 2 eV either way. Silica's is 9.9 eV against a measured 8.9 (Afanas'ev and Stesmans, 2000), and MgO's barriers on GaN are 2.3 eV for holes and 0.1 for electrons, against a measured 1.2 and 2.8 (Supardan and colleagues, 2019)."], "quench_ps": 13.8, "partly_crystallised": false, "strongest_bragg_peak_of_the_cations": 0.215, "barriers_ev": {"electrons": 1.279, "holes": 3.212}, "r2scan_gap_at_one_k_point_ev": 3.033, "largest_force_left_ev_angstrom": 0.1, "structure_from_learned_potential": {"lattice_angstrom": [[9.228, 5.328, 0.0], [-9.228, 5.328, 0.0], [0.0, 0.0, 43.862]], "sites_fractional": [["Si", 0.0033, 0.5066, 0.6261], ["Si", 0.1645, 0.8352, 0.6251], ["Si", 0.9956, 0.0015, 0.6246], ["Si", 0.1664, 0.3338, 0.6217], ["Si", 0.3335, 0.6729, 0.6217], ["Si", 0.3305, 0.1631, 0.6256], ["Si", 0.49, 0.4994, 0.6262], ["Si", 0.6664, 0.8372, 0.626], ["Si", 0.4958, 0.997, 0.6226], ["Si", 0.661, 0.3309, 0.6273], ["Si", 0.8332, 0.6671, 0.6251], ["Si", 0.8339, 0.1726, 0.6239], ["C", 0.1654, 0.6698, 0.6098], ["C", 0.3314, 0.9999, 0.6097], ["C", 0.1654, 0.1653, 0.61], ["C", 0.3316, 0.5036, 0.6093], ["C", 0.5023, 0.8354, 0.6089], ["C", 0.4966, 0.3351, 0.6124], ["C", 0.6624, 0.6658, 0.6128], ["C", 0.8305, 0.0025, 0.6103], ["C", 0.6631, 0.1672, 0.6108], ["C", 0.8307, 0.4981, 0.6118], ["C", 0.9975, 0.8347, 0.6105], ["C", 0.0009, 0.3382, 0.6102], ["Si", 0.1658, 0.667, 0.5671], ["Si", 0.3327, 0.9999, 0.5671], ["Si", 0.1664, 0.1657, 0.5672], ["Si", 0.3335, 0.5007, 0.5666], ["Si", 0.501, 0.834, 0.5666], ["Si", 0.4997, 0.334, 0.5682], ["Si", 0.6656, 0.6662, 0.5682], ["Si", 0.8326, 0.0002, 0.5674], ["Si", 0.6659, 0.167, 0.5675], ["Si", 0.8327, 0.4993, 0.5682], ["Si", 0.9996, 0.8335, 0.5676], ["Si", 0.0, 0.3345, 0.5672], ["C", 0.1667, 0.5, 0.5532], ["C", 0.3333, 0.8333, 0.5532], ["C", 0.1667, 1.0, 0.5532], ["C", 0.3333, 0.3333, 0.5532], ["C", 0.5, 0.6667, 0.5532], ["C", 0.5, 0.1667, 0.5532], ["C", 0.6667, 0.5, 0.5532], ["C", 0.8333, 0.8333, 0.5532], ["C", 0.6667, 1.0, 0.5532], ["C", 0.8333, 0.3333, 0.5532], ["C", 0.0, 0.6667, 0.5532], ["C", 0.0, 0.1667, 0.5532], ["Si", 0.1667, 0.5, 0.51], ["Si", 0.3333, 0.8333, 0.51], ["Si", 0.1667, 1.0, 0.51], ["Si", 0.3333, 0.3333, 0.51], ["Si", 0.5, 0.6667, 0.51], ["Si", 0.5, 0.1667, 0.51], ["Si", 0.6667, 0.5, 0.51], ["Si", 0.8333, 0.8333, 0.51], ["Si", 0.6667, 1.0, 0.51], ["Si", 0.8333, 0.3333, 0.51], ["Si", 0.0, 0.6667, 0.51], ["Si", 0.0, 0.1667, 0.51], ["C", 0.1667, 0.6667, 0.4956], ["C", 0.3333, 0.0, 0.4956], ["C", 0.1667, 0.1667, 0.4956], ["C", 0.3333, 0.5, 0.4956], ["C", 0.5, 0.8333, 0.4956], ["C", 0.5, 0.3333, 0.4956], ["C", 0.6667, 0.6667, 0.4956], ["C", 0.8333, 0.0, 0.4956], ["C", 0.6667, 0.1667, 0.4956], ["C", 0.8333, 0.5, 0.4956], ["C", 0.0, 0.8333, 0.4956], ["C", 0.0, 0.3333, 0.4956], ["Si", 0.1667, 0.6667, 0.4526], ["Si", 0.3333, 0.0, 0.4526], ["Si", 0.1667, 0.1667, 0.4526], ["Si", 0.3333, 0.5, 0.4526], ["Si", 0.5, 0.8333, 0.4526], ["Si", 0.5, 0.3333, 0.4526], ["Si", 0.6667, 0.6667, 0.4526], ["Si", 0.8333, 0.0, 0.4526], ["Si", 0.6667, 0.1667, 0.4526], ["Si", 0.8333, 0.5, 0.4526], ["Si", 0.0, 0.8333, 0.4526], ["Si", 0.0, 0.3333, 0.4526], ["C", 1.0, 0.5, 0.4383], ["C", 0.1667, 0.8333, 0.4383], ["C", 0.0, 0.0, 0.4383], ["C", 0.1667, 0.3333, 0.4383], ["C", 0.3333, 0.6667, 0.4383], ["C", 0.3333, 0.1667, 0.4383], ["C", 0.5, 0.5, 0.4383], ["C", 0.6667, 0.8333, 0.4383], ["C", 0.5, 1.0, 0.4383], ["C", 0.6667, 0.3333, 0.4383], ["C", 0.8333, 0.6667, 0.4383], ["C", 0.8333, 0.1667, 0.4383], ["Si", 1.0, 0.5, 0.3952], ["Si", 0.1667, 0.8333, 0.3952], ["Si", 0.0, 0.0, 0.3952], ["Si", 0.1667, 0.3333, 0.3952], ["Si", 0.3333, 0.6667, 0.3952], ["Si", 0.3333, 0.1667, 0.3952], ["Si", 0.5, 0.5, 0.3952], ["Si", 0.6667, 0.8333, 0.3952], ["Si", 0.5, 1.0, 0.3952], ["Si", 0.6667, 0.3333, 0.3952], ["Si", 0.8333, 0.6667, 0.3952], ["Si", 0.8333, 0.1667, 0.3952], ["C", 0.1667, 0.6667, 0.3808], ["C", 0.3333, 0.0, 0.3808], ["C", 0.1667, 0.1667, 0.3808], ["C", 0.3333, 0.5, 0.3808], ["C", 0.5, 0.8333, 0.3808], ["C", 0.5, 0.3333, 0.3808], ["C", 0.6667, 0.6667, 0.3808], ["C", 0.8333, 0.0, 0.3808], ["C", 0.6667, 0.1667, 0.3808], ["C", 0.8333, 0.5, 0.3808], ["C", 0.0, 0.8333, 0.3808], ["C", 0.0, 0.3333, 0.3808], ["H", 0.1667, 0.6667, 0.3564], ["H", 0.3333, 0.0, 0.3564], ["H", 0.1667, 0.1667, 0.3564], ["H", 0.3333, 0.5, 0.3564], ["H", 0.5, 0.8333, 0.3564], ["H", 0.5, 0.3333, 0.3564], ["H", 0.6667, 0.6667, 0.3564], ["H", 0.8333, 0.0, 0.3564], ["H", 0.6667, 0.1667, 0.3564], ["H", 0.8333, 0.5, 0.3564], ["H", 0.0, 0.8333, 0.3564], ["H", 0.0, 0.3333, 0.3564], ["Si", 0.999, 0.4992, 0.9993], ["Si", 0.164, 0.8321, 0.0034], ["Si", 0.0021, 0.0025, 0.0004], ["Si", 0.1642, 0.3319, 0.0005], ["Si", 0.3299, 0.6643, 0.9999], ["Si", 0.336, 0.1706, 0.9993], ["Si", 0.5012, 0.5031, 0.999], ["Si", 0.6699, 0.8379, 0.9983], ["Si", 0.4947, 0.994, 0.999], ["Si", 0.6666, 0.3353, 0.0008], ["Si", 0.8385, 0.6699, 0.0008], ["Si", 0.8291, 0.1671, 0.0007], ["C", 0.1649, 0.6654, 0.0147], ["C", 0.3322, 0.0009, 0.0141], ["C", 0.1686, 0.1677, 0.0142], ["C", 0.3323, 0.4991, 0.0139], ["C", 0.5007, 0.8312, 0.0138], ["C", 0.5002, 0.336, 0.0143], ["C", 0.67, 0.6707, 0.0128], ["C", 0.834, 0.0018, 0.014], ["C", 0.6616, 0.1646, 0.0141], ["C", 0.8342, 0.5017, 0.0146], ["C", 0.9999, 0.8358, 0.0158], ["C", 0.998, 0.333, 0.0145], ["Si", 0.1663, 0.6659, 0.0576], ["Si", 0.3337, 0.0007, 0.0574], ["Si", 0.1672, 0.167, 0.0573], ["Si", 0.3332, 0.4997, 0.0571], ["Si", 0.5006, 0.8331, 0.057], ["Si", 0.4998, 0.3338, 0.0572], ["Si", 0.6671, 0.6676, 0.0568], ["Si", 0.8331, 0.0, 0.0572], ["Si", 0.6654, 0.1659, 0.0572], ["Si", 0.8336, 0.5004, 0.0575], ["Si", 0.9996, 0.8338, 0.0582], ["Si", 0.9996, 0.3334, 0.0574], ["C", 0.1667, 0.5, 0.0716], ["C", 0.3333, 0.8333, 0.0716], ["C", 0.1667, 1.0, 0.0716], ["C", 0.3333, 0.3333, 0.0716], ["C", 0.5, 0.6667, 0.0716], ["C", 0.5, 0.1667, 0.0716], ["C", 0.6667, 0.5, 0.0716], ["C", 0.8333, 0.8333, 0.0716], ["C", 0.6667, 1.0, 0.0716], ["C", 0.8333, 0.3333, 0.0716], ["C", 0.0, 0.6667, 0.0716], ["C", 0.0, 0.1667, 0.0716], ["Si", 0.1667, 0.5, 0.1148], ["Si", 0.3333, 0.8333, 0.1148], ["Si", 0.1667, 1.0, 0.1148], ["Si", 0.3333, 0.3333, 0.1148], ["Si", 0.5, 0.6667, 0.1148], ["Si", 0.5, 0.1667, 0.1148], ["Si", 0.6667, 0.5, 0.1148], ["Si", 0.8333, 0.8333, 0.1148], ["Si", 0.6667, 1.0, 0.1148], ["Si", 0.8333, 0.3333, 0.1148], ["Si", 0.0, 0.6667, 0.1148], ["Si", 0.0, 0.1667, 0.1148], ["C", 0.1667, 0.6667, 0.1292], ["C", 0.3333, 0.0, 0.1292], ["C", 0.1667, 0.1667, 0.1292], ["C", 0.3333, 0.5, 0.1292], ["C", 0.5, 0.8333, 0.1292], ["C", 0.5, 0.3333, 0.1292], ["C", 0.6667, 0.6667, 0.1292], ["C", 0.8333, 0.0, 0.1292], ["C", 0.6667, 0.1667, 0.1292], ["C", 0.8333, 0.5, 0.1292], ["C", 0.0, 0.8333, 0.1292], ["C", 0.0, 0.3333, 0.1292], ["Si", 0.1667, 0.6667, 0.1722], ["Si", 0.3333, 0.0, 0.1722], ["Si", 0.1667, 0.1667, 0.1722], ["Si", 0.3333, 0.5, 0.1722], ["Si", 0.5, 0.8333, 0.1722], ["Si", 0.5, 0.3333, 0.1722], ["Si", 0.6667, 0.6667, 0.1722], ["Si", 0.8333, 0.0, 0.1722], ["Si", 0.6667, 0.1667, 0.1722], ["Si", 0.8333, 0.5, 0.1722], ["Si", 0.0, 0.8333, 0.1722], ["Si", 0.0, 0.3333, 0.1722], ["C", 1.0, 0.5, 0.1864], ["C", 0.1667, 0.8333, 0.1864], ["C", 0.0, 0.0, 0.1864], ["C", 0.1667, 0.3333, 0.1864], ["C", 0.3333, 0.6667, 0.1864], ["C", 0.3333, 0.1667, 0.1864], ["C", 0.5, 0.5, 0.1864], ["C", 0.6667, 0.8333, 0.1864], ["C", 0.5, 1.0, 0.1864], ["C", 0.6667, 0.3333, 0.1864], ["C", 0.8333, 0.6667, 0.1864], ["C", 0.8333, 0.1667, 0.1864], ["Si", 1.0, 0.5, 0.2296], ["Si", 0.1667, 0.8333, 0.2296], ["Si", 0.0, 0.0, 0.2296], ["Si", 0.1667, 0.3333, 0.2296], ["Si", 0.3333, 0.6667, 0.2296], ["Si", 0.3333, 0.1667, 0.2296], ["Si", 0.5, 0.5, 0.2296], ["Si", 0.6667, 0.8333, 0.2296], ["Si", 0.5, 1.0, 0.2296], ["Si", 0.6667, 0.3333, 0.2296], ["Si", 0.8333, 0.6667, 0.2296], ["Si", 0.8333, 0.1667, 0.2296], ["C", 0.1667, 0.6667, 0.244], ["C", 0.3333, 0.0, 0.244], ["C", 0.1667, 0.1667, 0.244], ["C", 0.3333, 0.5, 0.244], ["C", 0.5, 0.8333, 0.244], ["C", 0.5, 0.3333, 0.244], ["C", 0.6667, 0.6667, 0.244], ["C", 0.8333, 0.0, 0.244], ["C", 0.6667, 0.1667, 0.244], ["C", 0.8333, 0.5, 0.244], ["C", 0.0, 0.8333, 0.244], ["C", 0.0, 0.3333, 0.244], ["H", 0.1667, 0.6667, 0.2684], ["H", 0.3333, 0.0, 0.2684], ["H", 0.1667, 0.1667, 0.2684], ["H", 0.3333, 0.5, 0.2684], ["H", 0.5, 0.8333, 0.2684], ["H", 0.5, 0.3333, 0.2684], ["H", 0.6667, 0.6667, 0.2684], ["H", 0.8333, 0.0, 0.2684], ["H", 0.6667, 0.1667, 0.2684], ["H", 0.8333, 0.5, 0.2684], ["H", 0.0, 0.8333, 0.2684], ["H", 0.0, 0.3333, 0.2684], ["O", 0.1672, 0.8367, 0.6617], ["Tm", 0.948, 0.4184, 0.7629], ["O", 0.527, 0.1687, 0.9174], ["O", 0.4378, 0.6264, 0.8921], ["O", 0.1093, 0.1234, 0.7905], ["O", 0.4147, 0.5419, 0.7992], ["O", 0.8287, 0.2003, 0.7772], ["O", 0.6513, 0.3119, 0.6646], ["O", 0.2743, 0.4237, 0.7064], ["O", 0.3479, 0.1765, 0.9615], ["O", 0.4317, 0.2513, 0.8558], ["O", 0.8738, 0.808, 0.778], ["O", 0.5086, 0.5536, 0.847], ["B", 0.1374, 0.3388, 0.9337], ["O", 0.4498, 0.9259, 0.9049], ["Tm", 0.8762, 0.0411, 0.9343], ["O", 0.2606, 0.0749, 0.8924], ["O", 0.6667, 0.8449, 0.6634], ["B", 0.5365, 0.6004, 0.8182], ["O", 0.3604, 0.2108, 0.721], ["O", 0.1481, 0.3141, 0.9636], ["Tm", 0.3094, 0.9969, 0.9324], ["O", 0.9029, 0.9104, 0.8937], ["O", 0.4772, 0.9684, 0.6605], ["B", 0.4369, 0.2779, 0.7462], ["B", 0.9364, 0.8031, 0.899], ["B", 0.4467, 0.6164, 0.7705], ["Tm", 0.9035, 0.1144, 0.8106], ["O", 0.8418, 0.6659, 0.662], ["O", 0.5101, 0.5083, 0.9622], ["O", 0.217, 0.7741, 0.7549], ["B", 0.555, 0.068, 0.9069], ["B", 0.141, 0.4302, 0.8473], ["O", 0.6134, 0.5537, 0.8947], ["B", 0.8429, 0.7136, 0.6912], ["O", 0.5278, 0.5975, 0.7503], ["O", 0.7238, 0.9144, 0.7908], ["Tm", 0.0514, 0.8845, 0.8112], ["O", 0.208, 0.0812, 0.8392], ["B", 0.2942, 0.9333, 0.7479], ["O", 0.0089, 0.2714, 0.9184], ["Tm", 0.4857, 0.1154, 0.7018], ["O", 0.8163, 0.1635, 0.9633], ["B", 0.8155, 0.8665, 0.8647], ["O", 0.0016, 0.9995, 0.9631], ["O", 0.703, 0.1528, 0.7145], ["Tm", 0.6435, 0.0148, 0.7559], ["B", 0.2565, 0.68, 0.7675], ["O", 0.8983, 0.5309, 0.7265], ["Tm", 0.84, 0.3598, 0.6917], ["O", 0.8227, 0.4964, 0.7886], ["B", 0.7584, 0.8086, 0.7912], ["O", 0.4698, 0.9661, 0.9624], ["O", 0.3491, 0.6975, 0.6591], ["B", 0.7135, 0.1441, 0.8668], ["O", 0.8089, 0.1341, 0.8503], ["O", 0.7032, 0.1122, 0.899], ["O", 0.6059, 0.1731, 0.8572], ["O", 0.6981, 0.8943, 0.7261], ["B", 0.009, 0.7741, 0.9509], ["O", 0.8438, 0.1921, 0.6606], ["O", 0.8662, 0.6799, 0.882], ["O", 0.7159, 0.6493, 0.7066], ["Tm", 0.8322, 0.0371, 0.6926], ["B", 0.5637, 0.2659, 0.8466], ["O", 0.2041, 0.9854, 0.769], ["B", 0.3057, 0.4173, 0.6763], ["O", 0.1857, 0.3388, 0.6588], ["O", 0.3193, 0.6584, 0.9631], ["O", 0.9859, 0.0064, 0.6615], ["O", 0.12, 0.5428, 0.8525], ["B", 0.4133, 0.8302, 0.6744], ["O", 0.0368, 0.3834, 0.7196], ["Tm", 0.4804, 0.7796, 0.9344], ["O", 0.0128, 0.5214, 0.6633], ["B", 0.3125, 0.4923, 0.8922], ["O", 0.0349, 0.8171, 0.9206], ["O", 0.8913, 0.9146, 0.839], ["O", 0.4448, 0.0198, 0.7518], ["O", 0.4039, 0.718, 0.766], ["Tm", 0.1078, 0.7095, 0.7026], ["B", 0.0241, 0.5815, 0.8395], ["Tm", 0.545, 0.7017, 0.7055], ["O", 0.6748, 0.3441, 0.9636], ["O", 0.0962, 0.3317, 0.8243], ["B", 0.1204, 0.3241, 0.7132], ["O", 0.9914, 0.4925, 0.9624], ["B", 0.2952, 0.1216, 0.8644], ["O", 0.1586, 0.5503, 0.7778], ["Tm", 0.1551, 0.0448, 0.6947], ["O", 0.2419, 0.4173, 0.866], ["O", 0.4188, 0.8216, 0.7044], ["Tm", 0.2876, 0.3063, 0.8208], ["Tm", 0.8403, 0.3404, 0.9335], ["O", 0.0636, 0.1774, 0.7127], ["O", 0.1421, 0.8257, 0.9651], ["O", 0.447, 0.4935, 0.6646], ["B", 0.7454, 0.5584, 0.8939], ["O", 0.2554, 0.9373, 0.7164], ["O", 0.6708, 0.7859, 0.8701], ["Tm", 0.739, 0.5784, 0.7518], ["O", 0.881, 0.4676, 0.8393], ["O", 0.5808, 0.3568, 0.7467], ["B", 0.2177, 0.117, 0.7749], ["O", 0.8749, 0.6918, 0.9627], ["Tm", 0.5279, 0.3636, 0.9332], ["B", 0.5648, 0.6357, 0.875], ["O", 0.9704, 0.8087, 0.7052], ["O", 0.6693, 0.6756, 0.8061], ["O", 0.3485, 0.2502, 0.7738], ["O", 0.6783, 0.855, 0.9598], ["O", 0.2691, 0.4287, 0.9196], ["O", 0.7489, 0.4475, 0.9068], ["B", 0.7816, 0.4475, 0.8172], ["O", 0.636, 0.3719, 0.8255], ["O", 0.3292, 0.149, 0.6624], ["O", 0.0664, 0.7153, 0.8302]]}, "structure_after_r2scan": {"lattice_angstrom": [[9.228, 5.328, 0.0], [-9.228, 5.328, 0.0], [0.0, 0.0, 43.862]], "sites_fractional": [["Si", 0.0047, 0.5051, 0.6256], ["Si", 0.1662, 0.8347, 0.625], ["Si", 0.9985, 0.9997, 0.6245], ["Si", 0.1681, 0.333, 0.622], ["Si", 0.3344, 0.6715, 0.6222], ["Si", 0.3329, 0.1625, 0.6257], ["Si", 0.493, 0.4985, 0.6256], ["Si", 0.6688, 0.8349, 0.6257], ["Si", 0.4978, 0.9959, 0.6224], ["Si", 0.6631, 0.3288, 0.6273], ["Si", 0.8356, 0.6663, 0.6246], ["Si", 0.8359, 0.1701, 0.6236], ["C", 0.1671, 0.6691, 0.6099], ["C", 0.3333, 0.9992, 0.6098], ["C", 0.1673, 0.165, 0.6102], ["C", 0.3332, 0.503, 0.6095], ["C", 0.5034, 0.8335, 0.6092], ["C", 0.4988, 0.334, 0.6124], ["C", 0.6647, 0.6645, 0.6124], ["C", 0.8329, 0.0009, 0.6104], ["C", 0.6651, 0.1655, 0.6108], ["C", 0.8321, 0.4969, 0.6117], ["C", 0.9994, 0.8336, 0.6101], ["C", 0.0025, 0.3368, 0.6102], ["Si", 0.1662, 0.667, 0.5672], ["Si", 0.3329, 0.9998, 0.5672], ["Si", 0.1667, 0.1656, 0.5673], ["Si", 0.3336, 0.5008, 0.5668], ["Si", 0.5011, 0.8335, 0.5667], ["Si", 0.5001, 0.3336, 0.5683], ["Si", 0.6659, 0.6659, 0.5681], ["Si", 0.8329, 0.9998, 0.5674], ["Si", 0.6662, 0.1666, 0.5675], ["Si", 0.8328, 0.4989, 0.5681], ["Si", 0.0001, 0.8335, 0.5674], ["Si", 0.0004, 0.3343, 0.5672], ["C", 0.1667, 0.5, 0.5532], ["C", 0.3333, 0.8333, 0.5532], ["C", 0.1667, 1.0, 0.5532], ["C", 0.3333, 0.3333, 0.5532], ["C", 0.5, 0.6667, 0.5532], ["C", 0.5, 0.1667, 0.5532], ["C", 0.6667, 0.5, 0.5532], ["C", 0.8333, 0.8333, 0.5532], ["C", 0.6667, 1.0, 0.5532], ["C", 0.8333, 0.3333, 0.5532], ["C", 0.0, 0.6667, 0.5532], ["C", 0.0, 0.1667, 0.5532], ["Si", 0.1667, 0.5, 0.51], ["Si", 0.3333, 0.8333, 0.51], ["Si", 0.1667, 1.0, 0.51], ["Si", 0.3333, 0.3333, 0.51], ["Si", 0.5, 0.6667, 0.51], ["Si", 0.5, 0.1667, 0.51], ["Si", 0.6667, 0.5, 0.51], ["Si", 0.8333, 0.8333, 0.51], ["Si", 0.6667, 1.0, 0.51], ["Si", 0.8333, 0.3333, 0.51], ["Si", 0.0, 0.6667, 0.51], ["Si", 0.0, 0.1667, 0.51], ["C", 0.1667, 0.6667, 0.4956], ["C", 0.3333, 0.0, 0.4956], ["C", 0.1667, 0.1667, 0.4956], ["C", 0.3333, 0.5, 0.4956], ["C", 0.5, 0.8333, 0.4956], ["C", 0.5, 0.3333, 0.4956], ["C", 0.6667, 0.6667, 0.4956], ["C", 0.8333, 0.0, 0.4956], ["C", 0.6667, 0.1667, 0.4956], ["C", 0.8333, 0.5, 0.4956], ["C", 0.0, 0.8333, 0.4956], ["C", 0.0, 0.3333, 0.4956], ["Si", 0.1667, 0.6667, 0.4526], ["Si", 0.3333, 0.0, 0.4526], ["Si", 0.1667, 0.1667, 0.4526], ["Si", 0.3333, 0.5, 0.4526], ["Si", 0.5, 0.8333, 0.4526], ["Si", 0.5, 0.3333, 0.4526], ["Si", 0.6667, 0.6667, 0.4526], ["Si", 0.8333, 0.0, 0.4526], ["Si", 0.6667, 0.1667, 0.4526], ["Si", 0.8333, 0.5, 0.4526], ["Si", 0.0, 0.8333, 0.4526], ["Si", 0.0, 0.3333, 0.4526], ["C", 1.0, 0.5, 0.4383], ["C", 0.1667, 0.8333, 0.4383], ["C", 0.0, 0.0, 0.4383], ["C", 0.1667, 0.3333, 0.4383], ["C", 0.3333, 0.6667, 0.4383], ["C", 0.3333, 0.1667, 0.4383], ["C", 0.5, 0.5, 0.4383], ["C", 0.6667, 0.8333, 0.4383], ["C", 0.5, 1.0, 0.4383], ["C", 0.6667, 0.3333, 0.4383], ["C", 0.8333, 0.6667, 0.4383], ["C", 0.8333, 0.1667, 0.4383], ["Si", 1.0, 0.5, 0.3952], ["Si", 0.1667, 0.8333, 0.3952], ["Si", 0.0, 0.0, 0.3952], ["Si", 0.1667, 0.3333, 0.3952], ["Si", 0.3333, 0.6667, 0.3952], ["Si", 0.3333, 0.1667, 0.3952], ["Si", 0.5, 0.5, 0.3952], ["Si", 0.6667, 0.8333, 0.3952], ["Si", 0.5, 1.0, 0.3952], ["Si", 0.6667, 0.3333, 0.3952], ["Si", 0.8333, 0.6667, 0.3952], ["Si", 0.8333, 0.1667, 0.3952], ["C", 0.1667, 0.6667, 0.3808], ["C", 0.3333, 0.0, 0.3808], ["C", 0.1667, 0.1667, 0.3808], ["C", 0.3333, 0.5, 0.3808], ["C", 0.5, 0.8333, 0.3808], ["C", 0.5, 0.3333, 0.3808], ["C", 0.6667, 0.6667, 0.3808], ["C", 0.8333, 0.0, 0.3808], ["C", 0.6667, 0.1667, 0.3808], ["C", 0.8333, 0.5, 0.3808], ["C", 0.0, 0.8333, 0.3808], ["C", 0.0, 0.3333, 0.3808], ["H", 0.1667, 0.6667, 0.3564], ["H", 0.3333, 0.0, 0.3564], ["H", 0.1667, 0.1667, 0.3564], ["H", 0.3333, 0.5, 0.3564], ["H", 0.5, 0.8333, 0.3564], ["H", 0.5, 0.3333, 0.3564], ["H", 0.6667, 0.6667, 0.3564], ["H", 0.8333, 0.0, 0.3564], ["H", 0.6667, 0.1667, 0.3564], ["H", 0.8333, 0.5, 0.3564], ["H", 0.0, 0.8333, 0.3564], ["H", 0.0, 0.3333, 0.3564], ["Si", 0.9984, 0.497, 0.9991], ["Si", 0.1643, 0.8316, 0.004], ["Si", 0.0017, 0.0012, 0.0003], ["Si", 0.1656, 0.3324, 1.0], ["Si", 0.3307, 0.6666, 0.0006], ["Si", 0.336, 0.1661, 0.9994], ["Si", 0.4995, 0.5003, 0.9973], ["Si", 0.669, 0.836, 0.9986], ["Si", 0.4959, 0.9949, 0.0013], ["Si", 0.6666, 0.3345, 0.0008], ["Si", 0.8393, 0.6691, 0.0004], ["Si", 0.8291, 0.1643, 0.0011], ["C", 0.1639, 0.6643, 0.0149], ["C", 0.3311, 0.9994, 0.0154], ["C", 0.1691, 0.1675, 0.0136], ["C", 0.3333, 0.4993, 0.0135], ["C", 0.5017, 0.8309, 0.0147], ["C", 0.4996, 0.335, 0.0136], ["C", 0.6686, 0.6672, 0.0119], ["C", 0.8336, 0.9997, 0.0142], ["C", 0.6639, 0.1661, 0.0147], ["C", 0.8343, 0.501, 0.0143], ["C", 0.9995, 0.8349, 0.0159], ["C", 0.999, 0.3316, 0.0142], ["Si", 0.1659, 0.6655, 0.0577], ["Si", 0.333, 0.0004, 0.0579], ["Si", 0.1674, 0.1669, 0.057], ["Si", 0.3337, 0.4996, 0.0569], ["Si", 0.5008, 0.8327, 0.0574], ["Si", 0.4995, 0.3338, 0.0569], ["Si", 0.6667, 0.6665, 0.0565], ["Si", 0.833, 0.9996, 0.0573], ["Si", 0.666, 0.1665, 0.0575], ["Si", 0.8337, 0.5003, 0.0573], ["Si", 0.9994, 0.8337, 0.0582], ["Si", 0.9999, 0.3332, 0.0572], ["C", 0.1667, 0.5, 0.0716], ["C", 0.3333, 0.8333, 0.0716], ["C", 0.1667, 1.0, 0.0716], ["C", 0.3333, 0.3333, 0.0716], ["C", 0.5, 0.6667, 0.0716], ["C", 0.5, 0.1667, 0.0716], ["C", 0.6667, 0.5, 0.0716], ["C", 0.8333, 0.8333, 0.0716], ["C", 0.6667, 1.0, 0.0716], ["C", 0.8333, 0.3333, 0.0716], ["C", 0.0, 0.6667, 0.0716], ["C", 0.0, 0.1667, 0.0716], ["Si", 0.1667, 0.5, 0.1148], ["Si", 0.3333, 0.8333, 0.1148], ["Si", 0.1667, 1.0, 0.1148], ["Si", 0.3333, 0.3333, 0.1148], ["Si", 0.5, 0.6667, 0.1148], ["Si", 0.5, 0.1667, 0.1148], ["Si", 0.6667, 0.5, 0.1148], ["Si", 0.8333, 0.8333, 0.1148], ["Si", 0.6667, 1.0, 0.1148], ["Si", 0.8333, 0.3333, 0.1148], ["Si", 0.0, 0.6667, 0.1148], ["Si", 0.0, 0.1667, 0.1148], ["C", 0.1667, 0.6667, 0.1292], ["C", 0.3333, 0.0, 0.1292], ["C", 0.1667, 0.1667, 0.1292], ["C", 0.3333, 0.5, 0.1292], ["C", 0.5, 0.8333, 0.1292], ["C", 0.5, 0.3333, 0.1292], ["C", 0.6667, 0.6667, 0.1292], ["C", 0.8333, 0.0, 0.1292], ["C", 0.6667, 0.1667, 0.1292], ["C", 0.8333, 0.5, 0.1292], ["C", 0.0, 0.8333, 0.1292], ["C", 0.0, 0.3333, 0.1292], ["Si", 0.1667, 0.6667, 0.1722], ["Si", 0.3333, 0.0, 0.1722], ["Si", 0.1667, 0.1667, 0.1722], ["Si", 0.3333, 0.5, 0.1722], ["Si", 0.5, 0.8333, 0.1722], ["Si", 0.5, 0.3333, 0.1722], ["Si", 0.6667, 0.6667, 0.1722], ["Si", 0.8333, 0.0, 0.1722], ["Si", 0.6667, 0.1667, 0.1722], ["Si", 0.8333, 0.5, 0.1722], ["Si", 0.0, 0.8333, 0.1722], ["Si", 0.0, 0.3333, 0.1722], ["C", 1.0, 0.5, 0.1864], ["C", 0.1667, 0.8333, 0.1864], ["C", 0.0, 0.0, 0.1864], ["C", 0.1667, 0.3333, 0.1864], ["C", 0.3333, 0.6667, 0.1864], ["C", 0.3333, 0.1667, 0.1864], ["C", 0.5, 0.5, 0.1864], ["C", 0.6667, 0.8333, 0.1864], ["C", 0.5, 1.0, 0.1864], ["C", 0.6667, 0.3333, 0.1864], ["C", 0.8333, 0.6667, 0.1864], ["C", 0.8333, 0.1667, 0.1864], ["Si", 1.0, 0.5, 0.2296], ["Si", 0.1667, 0.8333, 0.2296], ["Si", 0.0, 0.0, 0.2296], ["Si", 0.1667, 0.3333, 0.2296], ["Si", 0.3333, 0.6667, 0.2296], ["Si", 0.3333, 0.1667, 0.2296], ["Si", 0.5, 0.5, 0.2296], ["Si", 0.6667, 0.8333, 0.2296], ["Si", 0.5, 1.0, 0.2296], ["Si", 0.6667, 0.3333, 0.2296], ["Si", 0.8333, 0.6667, 0.2296], ["Si", 0.8333, 0.1667, 0.2296], ["C", 0.1667, 0.6667, 0.244], ["C", 0.3333, 0.0, 0.244], ["C", 0.1667, 0.1667, 0.244], ["C", 0.3333, 0.5, 0.244], ["C", 0.5, 0.8333, 0.244], ["C", 0.5, 0.3333, 0.244], ["C", 0.6667, 0.6667, 0.244], ["C", 0.8333, 0.0, 0.244], ["C", 0.6667, 0.1667, 0.244], ["C", 0.8333, 0.5, 0.244], ["C", 0.0, 0.8333, 0.244], ["C", 0.0, 0.3333, 0.244], ["H", 0.1667, 0.6667, 0.2684], ["H", 0.3333, 0.0, 0.2684], ["H", 0.1667, 0.1667, 0.2684], ["H", 0.3333, 0.5, 0.2684], ["H", 0.5, 0.8333, 0.2684], ["H", 0.5, 0.3333, 0.2684], ["H", 0.6667, 0.6667, 0.2684], ["H", 0.8333, 0.0, 0.2684], ["H", 0.6667, 0.1667, 0.2684], ["H", 0.8333, 0.5, 0.2684], ["H", 0.0, 0.8333, 0.2684], ["H", 0.0, 0.3333, 0.2684], ["O", 0.1694, 0.8381, 0.6618], ["Tm", 0.9621, 0.4005, 0.7614], ["O", 0.5613, 0.1447, 0.9197], ["O", 0.4405, 0.6065, 0.8863], ["O", 0.1331, 0.1039, 0.7937], ["O", 0.4267, 0.5236, 0.7976], ["O", 0.844, 0.1829, 0.7773], ["O", 0.6577, 0.3076, 0.6646], ["O", 0.2851, 0.4106, 0.7067], ["O", 0.3508, 0.163, 0.9617], ["O", 0.4591, 0.236, 0.8537], ["O", 0.8953, 0.7938, 0.7798], ["O", 0.5174, 0.5189, 0.8444], ["B", 0.1338, 0.3486, 0.9337], ["O", 0.4661, 0.8918, 0.9097], ["Tm", 0.8705, 0.0311, 0.9338], ["O", 0.3221, 0.1292, 0.8991], ["O", 0.6713, 0.8397, 0.6632], ["B", 0.5486, 0.5755, 0.816], ["O", 0.3695, 0.1952, 0.7228], ["O", 0.16, 0.324, 0.9625], ["Tm", 0.3293, 0.9773, 0.9343], ["O", 0.8916, 0.8882, 0.8933], ["O", 0.4832, 0.9672, 0.6606], ["B", 0.4516, 0.2636, 0.7472], ["B", 0.9351, 0.7886, 0.8994], ["B", 0.4602, 0.5998, 0.7693], ["Tm", 0.9226, 0.0974, 0.8099], ["O", 0.8491, 0.6673, 0.6613], ["O", 0.5012, 0.5021, 0.9593], ["O", 0.2307, 0.7565, 0.7541], ["B", 0.5735, 0.0326, 0.9096], ["B", 0.1549, 0.4056, 0.8465], ["O", 0.6152, 0.5413, 0.8945], ["B", 0.8506, 0.7044, 0.6911], ["O", 0.5425, 0.5826, 0.7493], ["O", 0.7395, 0.8956, 0.7908], ["Tm", 0.0728, 0.8724, 0.8139], ["O", 0.2222, 0.0654, 0.8469], ["B", 0.3069, 0.9157, 0.7479], ["O", 0.0073, 0.2674, 0.9188], ["Tm", 0.4968, 0.1034, 0.7028], ["O", 0.816, 0.1548, 0.9637], ["B", 0.8182, 0.8463, 0.8632], ["O", 0.9989, 0.9957, 0.9631], ["O", 0.716, 0.1441, 0.7154], ["Tm", 0.6562, 0.9976, 0.7557], ["B", 0.2716, 0.6633, 0.7662], ["O", 0.9109, 0.5199, 0.7264], ["Tm", 0.8457, 0.3507, 0.6909], ["O", 0.8458, 0.4855, 0.7883], ["B", 0.7761, 0.7914, 0.7918], ["O", 0.4711, 0.9717, 0.9656], ["O", 0.3498, 0.6968, 0.6601], ["B", 0.7295, 0.1158, 0.8668], ["O", 0.8313, 0.1173, 0.8502], ["O", 0.715, 0.0698, 0.898], ["O", 0.6236, 0.148, 0.8577], ["O", 0.7156, 0.8825, 0.7257], ["B", 0.0136, 0.7772, 0.9509], ["O", 0.8481, 0.1857, 0.6605], ["O", 0.871, 0.6611, 0.8837], ["O", 0.7242, 0.6335, 0.7065], ["Tm", 0.8415, 0.0301, 0.692], ["B", 0.5899, 0.2454, 0.8461], ["O", 0.2216, 0.9661, 0.7706], ["B", 0.3127, 0.4128, 0.6761], ["O", 0.1901, 0.3407, 0.6592], ["O", 0.3217, 0.6642, 0.964], ["O", 0.9931, 0.001, 0.6616], ["O", 0.1464, 0.5257, 0.852], ["B", 0.4291, 0.8305, 0.6746], ["O", 0.0464, 0.3716, 0.7175], ["Tm", 0.4794, 0.7065, 0.9345], ["O", 0.0154, 0.5181, 0.6629], ["B", 0.3097, 0.4822, 0.8899], ["O", 0.0406, 0.817, 0.9203], ["O", 0.9055, 0.8962, 0.8388], ["O", 0.4571, 0.0034, 0.7521], ["O", 0.4199, 0.7039, 0.7649], ["Tm", 0.1138, 0.6981, 0.7011], ["B", 0.0515, 0.5678, 0.8397], ["Tm", 0.5571, 0.6908, 0.7047], ["O", 0.6721, 0.3431, 0.9635], ["O", 0.1139, 0.313, 0.8229], ["B", 0.1309, 0.3116, 0.7126], ["O", 0.9875, 0.4846, 0.9622], ["B", 0.3271, 0.1287, 0.8687], ["O", 0.1749, 0.5321, 0.7761], ["Tm", 0.1632, 0.0308, 0.6944], ["O", 0.2454, 0.3817, 0.8668], ["O", 0.4482, 0.8276, 0.7043], ["Tm", 0.3093, 0.2893, 0.8224], ["Tm", 0.8313, 0.3263, 0.9343], ["O", 0.0738, 0.1652, 0.7132], ["O", 0.1451, 0.8273, 0.9656], ["O", 0.4534, 0.493, 0.6643], ["B", 0.7447, 0.5396, 0.8934], ["O", 0.2657, 0.9234, 0.7168], ["O", 0.6727, 0.759, 0.8645], ["Tm", 0.7565, 0.5676, 0.7517], ["O", 0.9099, 0.4534, 0.8383], ["O", 0.5957, 0.3439, 0.747], ["B", 0.239, 0.0987, 0.7767], ["O", 0.8789, 0.6921, 0.9623], ["Tm", 0.5155, 0.3302, 0.9314], ["B", 0.5686, 0.6116, 0.8717], ["O", 0.977, 0.7965, 0.706], ["O", 0.6825, 0.6538, 0.8047], ["O", 0.3686, 0.2322, 0.7758], ["O", 0.6751, 0.8441, 0.96], ["O", 0.256, 0.4628, 0.9184], ["O", 0.7395, 0.4211, 0.904], ["B", 0.8085, 0.4316, 0.8166], ["O", 0.6647, 0.3493, 0.8249], ["O", 0.3327, 0.1491, 0.6626], ["O", 0.0928, 0.7038, 0.8324]]}, "definitions": "The barrier for holes is the channel's valence edge less the insulator's, and that for electrons is the insulator's conduction edge less the channel's. By our own rule, the glass's valence edge passes over one filled level for every 20 anions, which in oxides usually puts it 0.2 to 0.7 eV under the highest, and with nitrogen can put it further. Its conduction edge passes over up to as many empty levels that are spread over fewer than ten atoms.", "run_times": ["r²SCAN and HSE06 on the channel's crystal in our DFT code (8 atoms): 8 s on 16 vCPUs (Intel Xeon).", "melt, quench and vibrations of the glass with PET-MAD, 6 runs (120 atoms): 2,386 to 2,698 s each on 4 vCPUs (AMD EPYC).", "r²SCAN relaxation of the glass in our DFT code, 6 runs (120 atoms): 343 to 476 s each on 16 vCPUs (AMD EPYC, Intel Xeon).", "levels of the glass in our DFT code, once with HSE06 and twice with dielectric-dependent PBE0, 6 runs (120 atoms): 217 to 1,059 s each on 16 vCPUs (AMD EPYC, Intel Xeon).", "melt and quench of the insulator on the channel with PET-MAD, 10 runs (285 atoms): 696 to 2,071 s each on 16 vCPUs (AMD EPYC, Intel Xeon).", "r²SCAN relaxation of the stack in our DFT code, 10 runs (381 atoms): 210 to 502 s each on 16 vCPUs (AMD EPYC, Intel Xeon)."]}